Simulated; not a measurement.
{"formula": "SrAgAu2Ge", "space_group": "Imm2", "property": "relaxed structure and formation energy", "method": {"name": "r²SCAN", "program": "dft", "known_error": "On alloys and other crystals with few anions or none in our tests, it missed measured formation enthalpies by 0.05 eV per atom and volumes by 1.5% on average. Its competing phases and elements may have used any of our builds. Put on one zero, their energies agreed within 0.13 meV per atom in nine of ten, but about one magnetic run in fifty ended in another state."}, "notes": ["A learned potential took the relaxation's first steps, and DFT finished it. No distortion of lower symmetry was looked for, except any that an order of spins or orbitals brings, so the crystal may be unstable against one.", "The values with spin–orbit coupling rest on a further run, with no atom moved. All the others leave it out.", "The hull is built from a list of measured and predicted phases of these elements, in the same method. Most of those were relaxed by a learned potential and then loosely by DFT, which in a few left the potential's cell as it was.", "In our tests the cohesive energies of 22 transition metals missed by 0.4 eV per atom on average, and a compound carries its elements' errors in proportion.", "The states at the Fermi level are averaged over about 0.1 eV.", "A label such as Au1 counts that element's sites, in the structure's order.", "The formation energy is relative to fcc Sr (ferromagnetic in r²SCAN, unlike the real metal; the moments lower that metal by about 8 meV per Sr atom), fcc Ag, fcc Au and diamond Ge.", "Our list of phases has no other structure of this formula, so none was compared."], "values": {"formation_energy_eV_per_atom": -0.457, "energy_above_hull_meV_per_atom": 46, "cohesive_energy_eV_per_atom": 3.54, "band_gap_eV": 0.0, "states_at_fermi_level_per_eV_per_atom": 0.4, "unenhanced_sommerfeld_coefficient_mJ_per_K2_per_mol_of_atoms": 0.94, "density_g_per_cm3": 9.89, "volume_Å3_per_atom": 22.23, "magnetic_order": "none", "formation_energy_with_spin_orbit_eV_per_atom": -0.463, "band_gap_with_spin_orbit_eV": 0.0, "states_at_fermi_level_with_spin_orbit_per_eV_per_atom": 0.4, "dimensions_of_bonding": 3, "is_polar": true, "nearest_neighbours_Å": {"Au–Ge": 2.49, "Ag–Ge": 2.59, "Sr–Au": 3.4}, "neighbours": {"Sr": "8 Au (4 at 3.40, 2 at 3.46 and 2 at 3.56 Å), 4 Ag (2 at 3.46 and 2 at 3.56 Å) and 4 Ge at 3.53 Å [1 more Ge at 3.89 Å]", "Ag": "2 Ge at 2.59 Å, 6 Au (2 at 2.80 and 4 at 3.23 Å) and 4 Sr (2 at 3.46 and 2 at 3.56 Å)", "Au1": "1 Ge at 2.49 Å, 2 Ag at 2.80 Å, 2 Au at 2.85 Å and 4 Sr at 3.40 Å", "Au2": "2 Ge at 2.54 Å (126° apart), 2 Au at 2.85 Å, 4 Ag at 3.23 Å and 4 Sr (2 at 3.46 and 2 at 3.56 Å)", "Ge": "3 Au (1 at 2.49 and 2 at 2.54 Å), 2 Ag at 2.59 Å and 4 Sr at 3.53 Å [1 more Sr at 3.89 Å]"}, "lowest_mixture_of_other_formulas": [{"formula": "SrAu3Ge", "space_group": "P4/nmm", "share_of_atoms": 0.438, "formation_energy_eV_per_atom": -0.554, "structure_is_from": "the Materials Project"}, {"formula": "SrAuGe", "space_group": "Imm2", "share_of_atoms": 0.338, "formation_energy_eV_per_atom": -0.752, "structure_is_from": "our own calculations"}, {"formula": "Ag8Au", "space_group": "I4/mmm", "share_of_atoms": 0.225, "formation_energy_eV_per_atom": -0.03, "structure_is_from": "Alexandria"}], "energy_above_that_mixture_meV_per_atom": 46}, "structure": {"cell": {"a": 4.531, "b": 4.604, "c": 10.653}, "sites": [["Sr", "2a", 0, 0, 0], ["Ag", "2b", 0, 0.5, 0.2546], ["Au", "2a", 0, 0, 0.5996], ["Au", "2b", 0, 0.5, 0.7573], ["Ge", "2a", 0, 0, 0.3654]], "relaxed_in": "r²SCAN", "before_relaxation": {"source": "a calculated one from the Alexandria database", "space_group": "Imm2", "cell": {"a": 4.579, "b": 4.646, "c": 10.803}, "sites": [["Sr", "2a", 0, 0, 0], ["Ag", "2b", 0, 0.5, 0.254], ["Au", "2a", 0, 0, 0.5978], ["Au", "2b", 0, 0.5, 0.7568], ["Ge", "2a", 0, 0, 0.3647]]}}, "notes_on_the_results": {"notes": ["No lower state came from starting with parallel spins."]}, "run_times": {"relaxation_and_ground_state": ["The learned potential PET-MAD, first guess at the structure, which DFT may not use (5 atoms): 9 s on 4 vCPUs (AMD EPYC).", "r²SCAN single point, 5 runs (5 atoms): from 8 s (75 k-points, spin-polarised) to 20 s (864 k-points) on 4 vCPUs (AMD EPYC), summing to 58 s.", "r²SCAN relaxation (5 atoms, 320 k-points, 7 steps): 25 s on 4 vCPUs (AMD EPYC).", "r²SCAN relaxation (5 atoms, 864 k-points, 7 steps): 17 s on 16 vCPUs (AMD EPYC).", "r²SCAN single point with band energies (5 atoms, 432 k-points, bands at 326 k-points): 27 s on 4 vCPUs (AMD EPYC).", "r²SCAN single point with density of states (5 atoms, 243 k-points, 1,944-point k-mesh for the density of states): 15 s on 4 vCPUs (Intel Xeon).", "r²SCAN+SOC single point with density of states (5 atoms, 243 k-points, 1,944-point k-mesh for the density of states): 27 s on 16 vCPUs (AMD EPYC).", "Together these used 21 vCPU-minutes."]}}